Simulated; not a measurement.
{"formula": "Sc3Ti2NbN6", "space_group": "C2/m", "property": "relaxed structure and formation energy", "method": {"name": "r²SCAN", "program": "dft", "known_error": "On compounds other than oxides and halides in our tests, it missed measured formation enthalpies by 0.06 eV per atom and volumes by 1.6% on average. Its competing phases and elements may have used any of our builds. Put on one zero, their energies agreed within 0.13 meV per atom in nine of ten, but about one magnetic run in fifty ended in another state."}, "notes": ["A learned potential took the relaxation's first steps, and DFT finished it. No distortion of lower symmetry was looked for, except any that an order of spins or orbitals brings, so the crystal may be unstable against one.", "The hull is built from a list of measured and predicted phases of these elements, in the same method. Most of those were relaxed by a learned potential and then loosely by DFT, which in a few left the potential's cell as it was.", "In our tests the cohesive energies of 22 transition metals missed by 0.4 eV per atom on average, and a compound carries its elements' errors in proportion.", "The states at the Fermi level are averaged over about 0.1 eV.", "A label such as Sc1 counts that element's sites, in the structure's order.", "The formation energy is relative to hcp Sc (ferromagnetic in r²SCAN, unlike the real metal; the moments lower that metal by about 40 meV per Sc atom), ω-Ti (lower in r²SCAN than its usual form), bcc Nb and N₂ molecules.", "Our list of phases has no other structure of this formula, so none was compared."], "values": {"formation_energy_eV_per_atom": -1.955, "energy_above_hull_meV_per_atom": 47, "cohesive_energy_eV_per_atom": 6.67, "band_gap_eV": 0.0, "states_at_fermi_level_per_eV_per_atom": 0.34, "unenhanced_sommerfeld_coefficient_mJ_per_K2_per_mol_of_atoms": 0.81, "density_g_per_cm3": 5.37, "volume_Å3_per_atom": 10.51, "magnetic_order": "none", "dimensions_of_bonding": 3, "is_polar": false, "nearest_neighbours_Å": {"Ti–N": 2.14, "Nb–N": 2.18, "Sc–N": 2.2}, "neighbours": {"Sc1": "6 N (2 at 2.20 and 4 at 2.23 Å), 6 Sc (2 at 3.08 and 4 at 3.09 Å), 2 Nb at 3.11 Å and 4 Ti at 3.11 Å [ScN₆ octahedron]", "Sc2": "6 N (2 at 2.20, 2 at 2.23 and 2 at 2.24 Å), 6 Sc (3 at 3.08, 2 at 3.09 and 1 at 3.10 Å), 4 Ti (2 at 3.10 and 2 at 3.11 Å) and 2 Nb at 3.11 Å [ScN₆ octahedron]", "Ti": "6 N (2 at 2.14, 2 at 2.15 and 2 at 2.16 Å), 3 Ti (2 at 3.08 and 1 at 3.11 Å), 3 Nb (1 at 3.08 and 2 at 3.09 Å) and 6 Sc (2 at 3.10 and 4 at 3.11 Å) [TiN₆ octahedron]", "Nb": "6 N at 2.18 Å, 6 Ti (2 at 3.08 and 4 at 3.09 Å) and 6 Sc at 3.11 Å [NbN₆ octahedron]", "N1": "2 Ti at 2.16 Å, 1 Nb at 2.18 Å and 3 Sc (1 at 2.20 and 2 at 2.24 Å)", "N2": "2 Ti at 2.14 and 2.15 Å, 1 Nb at 2.18 Å and 3 Sc (1 at 2.20 and 2 at 2.23 Å)"}, "lowest_mixture_of_other_formulas": [{"formula": "ScTiN2", "space_group": "R-3m", "share_of_atoms": 0.667, "formation_energy_eV_per_atom": -2.065, "structure_is_from": "Alexandria"}, {"formula": "ScNbN2", "space_group": "P6_3/mmc", "share_of_atoms": 0.333, "formation_energy_eV_per_atom": -1.874, "structure_is_by_analogy": true}], "energy_above_that_mixture_meV_per_atom": 47}, "structure": {"cell": {"a": 5.347, "b": 9.265, "c": 5.394, "beta": 109.31}, "sites": [["Sc", "2a", 0, 0, 0], ["Sc", "4g", 0, 0.3325, 0], ["Ti", "4h", 0, 0.1676, 0.5], ["Nb", "2d", 0, 0.5, 0.5], ["N", "4i", 0.242, 0, 0.74], ["N", "8j", 0.2489, 0.3308, 0.7394]], "relaxed_in": "r²SCAN", "before_relaxation": {"source": "a calculated one from the Alexandria database", "space_group": "C2/m", "cell": {"a": 5.377, "b": 9.307, "c": 5.428, "beta": 109.36}, "sites": [["Sc", "2a", 0, 0, 0], ["Sc", "4g", 0, 0.3326, 0], ["Ti", "4h", 0, 0.1675, 0.5], ["Nb", "2d", 0, 0.5, 0.5], ["N", "4i", 0.2408, 0, 0.741], ["N", "8j", 0.2498, 0.3302, 0.7402]]}}, "notes_on_the_results": {"notes": ["Through its 6 N, each Sc shares edges with 6 Sc, 4 Ti and 2 Nb, and corners with 4 Ti and 2 Nb. Through its 6 N, Ti shares edges with 6 Sc, 3 Ti and 3 Nb, and corners with 6 Sc. Through its 6 N, Nb shares edges with 6 Sc and 6 Ti, and corners with 6 Sc.", "No lower state came from starting with parallel or opposed spins."]}, "run_times": {"relaxation_and_ground_state": ["The learned potential PET-MAD, first guess at the structure, which DFT may not use (12 atoms): 10 s on 4 vCPUs (AMD EPYC).", "r²SCAN single point, 5 runs (12 atoms): from 12 s (294 k-points, light settings) to 15 s (288 k-points, light settings) on 4 vCPUs (AMD EPYC), summing to 67 s.", "r²SCAN single point, 8 runs: from 9 s (12 atoms, 256 k-points, spin-polarised, light settings) to 26 s (24 atoms, 144 k-points, spin-polarised, light settings) on 16 vCPUs (AMD EPYC), summing to 2.0 min.", "r²SCAN relaxation, 2 runs (12 atoms, 5 steps): 13 s (288 k-points) and 21 s (9×9×9 k-mesh) on 16 vCPUs (AMD EPYC).", "r²SCAN single point with band energies (12 atoms, 360 k-points, bands at 476 k-points): 14 s on 16 vCPUs (AMD EPYC).", "Together these used 49 vCPU-minutes."]}}